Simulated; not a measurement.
{"conductor": "Ru (hcp)", "boundary": "(10-18)[1-210] symmetric tilt boundary", "disorientation_deg": 26, "series": ["The resistance of grain boundaries in Ru (hcp): symmetric tilt about [1-210]", "The resistance of the (10-18)[1-210] symmetric tilt boundary in hcp conductors"], "method": "Landauer transmission at zero bias between two semi-infinite perfect crystals, from plane-wave PAW DFT in our DFT code, in r²SCAN, PBEsol and LAK (the meta-GGA of Lebeda, Aschebrock and Kümmel), all on one structure. The junction's potential comes from a slab of 200 atoms, with about 15 Å or more of each crystal, k-points that span 38 Å or more, a Gaussian smearing of 0.1 eV and no search for lower electronic states. Each crystal's potential comes from a bulk run of its own. The plane waves fade out smoothly around 450 eV in r²SCAN, 360 eV in PBEsol and 570 eV in LAK. The conductance per area, G, is averaged over the electrons' energies at 300 K, with the atoms at rest, and is summed over 205 inequivalent k-points in r²SCAN, which the program refined. With G₁ and G₂ the perfect crystals' ballistic conductances, the specific resistance is 1/G − (1/G₁ + 1/G₂)/2, a formula that takes the arriving electrons' directions to be randomised. 1 fΩ m² is 10⁻¹⁵ Ω m². In r²SCAN, PBEsol and LAK we left out the program's second self-consistent run, at 300 K and on refined k-points.", "structure_found_by": "The clean boundary is flat, ordered and at 0 K. 2,187 trials on interatomic potentials, ranked by the learned potential PET-MAD, proposed its forms. r²SCAN relaxed the best in a periodic bicrystal, whose boundaries are about 16 Å apart, and this is the lowest that ended soundly, or the simplest that ties with it. It was then set between two perfect crystals at r²SCAN's lattice, which were held at the offset of that bicrystal's grains, and r²SCAN relaxed the 22 Å between them again, in a slab with about 7 Å or more of each.", "tests": "On 15 ordered grain boundaries in 11 conductors, 25 Å of each crystal in the slab changed the resistance by at most 0.5%. Relaxing a region about 10 Å thicker around each of those boundaries changed its resistance by at most 2%. As a second code, SIESTA with TBtrans repeated 200 of our smaller ordered boundaries in PBEsol, on the same structures and by the same formula. Of those, 95 had a guest, and 183 were drawn at random. It gave no result on 2 more. Our DFT code's whole resistance differed from SIESTA's by a median 1.3%, and by at most 20%.", "lab_check": "This method missed its lab check. As a share of what measured polycrystals show for each boundary crossed, which is itself uncertain by up to twofold, the median resistance of clean coincidence boundaries was about 90% in Al, 20% in Cu and 20% in Ni. Against less certain measurements it was about 50% in Au and 80% in Mo. Aluminium's coherent twin resisted 9 times as much as in its one measurement, in each of two programs. Earlier studies by this method missed too, as real boundaries in bulk metals resisted more than the calculated ones.", "results": {"r²SCAN": {"specific_resistance_fOhm_m2": 0.689, "conductance_per_fOhm_m2": 0.7869, "perfect_crystal's_ballistic_conductance_per_fOhm_m2": 1.72, "percent_of_channels_reflected": 54.2, "program's_estimate_of_the_k_sum's_error_in_the_conductance_percent": 0.9}, "PBEsol": {"specific_resistance_fOhm_m2": 0.691, "conductance_per_fOhm_m2": 0.7836, "perfect_crystal's_ballistic_conductance_per_fOhm_m2": 1.71, "percent_of_channels_reflected": 54.2, "program's_estimate_of_the_k_sum's_error_in_the_conductance_percent": 0.9}, "LAK": {"specific_resistance_fOhm_m2": 0.691, "conductance_per_fOhm_m2": 0.7874, "perfect_crystal's_ballistic_conductance_per_fOhm_m2": 1.73, "percent_of_channels_reflected": 54.4, "program's_estimate_of_the_k_sum's_error_in_the_conductance_percent": 0.9}}, "range_across_methods_as_percent_of_their_mean": 0.3, "resistivity_that_one_such_boundary_across_a_line_every_10_nm_would_add_uOhm_cm": {"r²SCAN": 6.89, "PBEsol": 6.91, "LAK": 6.91}, "copper_calculated_likewise": {"boundary": "Σ5 (210)[001] symmetric tilt boundary", "specific_resistance_fOhm_m2": {"r²SCAN": 0.142, "PBEsol": 0.14, "LAK": 0.146}, "this_boundary's_over_that": {"r²SCAN": 4.9, "PBEsol": 4.9, "LAK": 4.7}}, "the_boundary": {"about": "In r²SCAN, for the clean boundary in the periodic bicrystal. A bond joins atoms within 3.24 Å. An atom is disturbed if its neighbours lie, as a root mean square, over a tenth of the shortest bond from their places in either grain.", "lattice_constants_A": [2.704, 2.704, 4.262], "energy_J_m2": 1.726, "excess_volume_A3_per_A2": 0.18, "repeat's_area_A2": 52.0, "the_boundary's_plane_is": "a glide plane", "disturbed_atoms_per_nm2": 34.6, "net_bonds_missing_per_nm2": 11.5, "shortest_distances_A": {"bicrystal": {"Ru–Ru": 2.52}, "bulk": {"Ru–Ru": 2.64}}}, "its_electrons": {"method": "r²SCAN", "percent_reflected_at_0.15_eV_below_the_Fermi_level_at_it_and_0.15_eV_above": [54, 54, 55], "least_and_most_Bader_charge_e": {"between_the_crystals": {"Ru": [-0.05, 0.03]}, "in_the_lower_crystal": {"Ru": 0.0}}}, "structure": {"repeat_in_the_plane_A": [[2.7041, 0.0, 0.0], [0.0, 19.2133, 0.0]], "lower_crystal": {"fills_the_heights_below_A": 4.764, "vectors_A": [[-2.7041, 0.0, 0.0], [0.0, -19.2133, 0.0], [1.352, 2.2835, 0.5195]], "atoms_A": [["Ru", 0.676, 18.164, 5.457], ["Ru", 2.028, 18.452, 7.708]]}, "atoms_between_A": [["Ru", 2.028, 15.882, 4.95], ["Ru", 0.676, 7.029, 5.115], ["Ru", 0.676, 18.157, 5.479], ["Ru", 2.028, 9.314, 5.618], ["Ru", 2.028, 1.225, 5.986], ["Ru", 0.676, 11.598, 6.155], ["Ru", 0.676, 3.497, 6.507], ["Ru", 2.028, 13.88, 6.67], ["Ru", 2.028, 5.787, 7.003], ["Ru", 0.676, 16.168, 7.208], ["Ru", 0.676, 8.072, 7.525], ["Ru", 2.028, 18.434, 7.753], ["Ru", 2.028, 10.356, 8.038], ["Ru", 0.676, 1.502, 8.259], ["Ru", 0.676, 12.645, 8.572], ["Ru", 2.028, 3.795, 8.739], ["Ru", 2.028, 14.926, 9.09], ["Ru", 0.676, 6.082, 9.241], ["Ru", 0.676, 17.197, 9.682], ["Ru", 2.028, 8.361, 9.757], ["Ru", 2.028, 0.295, 10.145], ["Ru", 0.676, 10.635, 10.274], ["Ru", 0.676, 2.559, 10.66], ["Ru", 2.028, 12.936, 10.826], ["Ru", 2.028, 4.873, 11.131], ["Ru", 0.676, 15.145, 11.352], ["Ru", 0.676, 7.122, 11.678], ["Ru", 2.028, 17.571, 11.894], ["Ru", 2.028, 9.408, 12.16], ["Ru", 0.676, 0.577, 12.492], ["Ru", 0.676, 11.662, 12.686], ["Ru", 2.028, 2.881, 12.845], ["Ru", 0.676, 5.119, 13.378], ["Ru", 2.028, 14.026, 13.417], ["Ru", 0.676, 16.194, 13.637], ["Ru", 2.028, 7.424, 13.918], ["Ru", 0.676, 9.641, 14.44], ["Ru", 2.028, 1.141, 14.712], ["Ru", 2.028, 11.884, 14.851], ["Ru", 0.676, 18.255, 15.093], ["Ru", 2.028, 4.007, 15.342], ["Ru", 0.676, 6.161, 15.762], ["Ru", 2.028, 15.768, 15.763], ["Ru", 0.676, 13.614, 16.183], ["Ru", 2.028, 8.648, 16.432], ["Ru", 0.676, 2.277, 16.674], ["Ru", 0.676, 10.748, 16.813], ["Ru", 2.028, 0.034, 17.085], ["Ru", 0.676, 17.03, 17.607], ["Ru", 2.028, 6.587, 17.888], ["Ru", 0.676, 4.42, 18.108], ["Ru", 2.028, 14.726, 18.147], ["Ru", 0.676, 12.488, 18.68], ["Ru", 2.028, 2.055, 18.839], ["Ru", 2.028, 10.183, 19.033], ["Ru", 0.676, 19.015, 19.365], ["Ru", 0.676, 7.965, 19.63], ["Ru", 2.028, 16.729, 19.847], ["Ru", 2.028, 5.539, 20.173], ["Ru", 0.676, 14.48, 20.394], ["Ru", 0.676, 3.329, 20.699], ["Ru", 2.028, 12.165, 20.865], ["Ru", 2.028, 1.028, 21.251], ["Ru", 0.676, 9.901, 21.38], ["Ru", 0.676, 17.968, 21.768], ["Ru", 2.028, 7.59, 21.843], ["Ru", 2.028, 15.689, 22.284], ["Ru", 0.676, 5.319, 22.435], ["Ru", 0.676, 13.401, 22.785], ["Ru", 2.028, 3.038, 22.953], ["Ru", 2.028, 11.109, 23.265], ["Ru", 0.676, 0.749, 23.487], ["Ru", 0.676, 8.827, 23.772], ["Ru", 2.028, 17.679, 23.999], ["Ru", 2.028, 6.562, 24.317], ["Ru", 0.676, 15.394, 24.522], ["Ru", 0.676, 4.273, 24.855], ["Ru", 2.028, 13.103, 25.018], ["Ru", 2.028, 1.991, 25.369], ["Ru", 0.676, 10.832, 25.538], ["Ru", 0.676, 18.921, 25.906], ["Ru", 2.028, 8.551, 26.046], ["Ru", 2.028, 16.636, 26.41], ["Ru", 0.676, 6.276, 26.575]], "upper_crystal": {"fills_the_heights_above_A": 26.761, "vectors_A": [[2.7041, 0.0, 0.0], [0.0, 19.2133, 0.0], [-1.352, -2.2835, 0.5195]], "atoms_A": [["Ru", 2.028, 1.05, 21.219], ["Ru", 0.676, 0.761, 23.471]]}}, "run_times": ["r²SCAN relaxation between two leads, in our DFT code (138 atoms): 262 s on 32 vCPUs (AMD EPYC).", "r²SCAN transmission in our DFT code (200 atoms): 1,382 s on 32 vCPUs (Intel Xeon).", "PBEsol transmission in our DFT code (200 atoms): 2,333 s on 32 vCPUs (Intel Xeon).", "LAK transmission in our DFT code (200 atoms): 2,291 s on 32 vCPUs (Intel Xeon)."]}